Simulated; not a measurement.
{"reaction": "AlMe3(NCMe) → AlMe3 + MeCN", "what": "Loss of NCMe from (acetonitrile)trimethylaluminium as a neutral molecule, in the gas", "ligands": {"Me": "methyl", "NCMe": "acetonitrile"}, "about": "Each species is calculated as one uncharged molecule in vacuum, in its lowest form found, whatever its form in a real solid, liquid or vapour. Molecules are chosen to fill series, and some have never been made.", "series": ["Loss of NCMe from MMe3(NCMe) as a neutral molecule, in the gas", "Loss of L from AlMe3L as a neutral molecule, in the gas", "Loss of NCMe from Al(NCMe)Z3 as a neutral molecule, in the gas"], "method": {"program": "The DFT code, in Gaussian basis sets, with all electrons and scalar relativity (X2C).", "structures": "Shapes, conformers and spins were searched with the learned potential OrbMol-v2. The lowest few of each spin were then relaxed in PBE0-D3(BJ), which also gave the harmonic vibrations. That used x2c-TZVPPall on C and H, and the energies' basis on other atoms.", "energies": "Single points on those structures, each with a search for lower electronic states, in x2c-TZVPPall (quadruple zeta from K on) with added diffuse functions, and with no counterpoise correction. Open shells are unrestricted, and so is a singlet where that lowers it. Each species has the spin that is lowest in ωB97M-V, which is the main method. ωB97M(2) is a double hybrid.", "CCSD(T)": "On restricted Hartree–Fock orbitals, in x2c-TZVPPall, plus MP2's change on going to x2c-QZVPPall with added diffuse functions. Hf to Hg instead have cc-pwCVTZ-PP and cc-pwCVQZ-PP, with core potentials. The valence is correlated, with any shells just under it, and the rest is frozen. It isn't extrapolated to a complete basis.", "thermal_terms": "An ideal gas at 1 bar, of rigid rotors with PBE0-D3(BJ)'s unscaled harmonic vibrations. The entropy of modes under about 100 cm⁻¹ is damped by Grimme's formula. Only one conformer counts, so entropies and free energies of floppy molecules are rough. All the methods share these terms, and the spin–orbit shift.", "charges_and_bond_orders": "Intrinsic charges and spin populations come from the DFT code's own form of intrinsic atomic orbitals, and bond orders are Wiberg–Mayer indices in similar orbitals.", "spin_orbit_coupling": "Only degenerate radicals' first-order lowering is counted, from their PBE0 orbitals, or for a free atom from the DFT code's built-in PBE atom."}, "check_against_measurements": "On 25 measured binding enthalpies of neutral ligands (mostly CO on transition metals, and amines and ethers on group 13), ωB97M-V is off by a mean of 13 kJ/mol (12%), and misses the marks that were set beforehand. Its changes between like molecules are 52% off, and 23 of the 27 clear ones have the right sign. The other methods' mean errors are PBE0-D3(BJ) 14% (a miss), r²SCAN-D4 17% (a miss), ωB97M(2) 27% (a miss), CCSD(T) 9.9% on 18. CCSD(T)'s leaves out 2 cases with a free Cu atom or opposed spins, withheld by a rule made after this check showed that such values can be far off.", "check_of_the_search": "Of 139 random reactions that were searched again, with 2.5 times the effort and other random starts, 0 of 263 species and 2 of 32 saddles came out over 4 kJ/mol lower. The largest fall in a barrier was 41 kJ/mol (13%). The reaction enthalpies moved by a mean of 0.1 kJ/mol (0.04%). That leaves out 1 whose repeat hadn't ended.", "products_less_reactants": {"enthalpy_at_298_K_kJ_per_mol": {"ωB97M-V": 68.4, "PBE0-D3(BJ)": 72.0, "r²SCAN-D4": 75.8, "ωB97M(2)": 69.2, "CCSD(T)": 70.6}, "agreement": "The 5 values agree on its sign. They span 7 kJ/mol, or 11% of ωB97M-V's.", "its_parts_kJ_per_mol": {"ωB97M-V electronic energy": 74.1, "spin–orbit shift": 0.0, "PBE0-D3(BJ) zero-point energy": -6.0, "heating to 298 K": 0.3}, "PBE0-D3(BJ)_entropy_at_298_K_J_per_mol_K": 148, "ωB97M-V_Gibbs_energy_at_1_bar_kJ_per_mol": {"298 K": 24, "500 K": -6, "700 K": -36}, "D3(BJ)_dispersion's_part_of_PBE0's_value_kJ_per_mol": 8.8}, "the_broken_bond_in_PBE0-D3(BJ)": {"ligand": "NCMe", "distances_Å": {"Al–N": 2.058}, "bond_order": 0.42, "relaxed_force_constant_N_per_m": 79, "ligand's_intrinsic_charge_e": 0.23, "ligand's_Bader_charge_e": -0.01, "electronic_energy_to_part_the_unrelaxed_fragments_kJ_per_mol": 94, "their_relaxation_afterwards_kJ_per_mol": {"the rest": -17, "the ligand": 0}}, "ceilings_on_the_rate": {"method": "A rough ceiling, as no path was searched: the equilibrium constant, times the rate at which the two products would rejoin if every collision of hard spheres 5 Å across did so, and at most kT/h. A barrier to rejoining, a change of spin or the need to line up makes the real rate lower, perhaps by powers of ten. It's the forward rate alone, in the high-pressure limit, so a small molecule at a reactor's pressure can be far slower, and a surface far faster. The rates aren't checked against measurements, and an error of 10 kJ/mol changes one 8-fold at 300 °C. The methods share their entropies, whose error can be tenfold too, and isn't in the spread.", "200 °C": {"log10_of_the_rate_per_s": {"ωB97M-V": 10.1, "PBE0-D3(BJ)": 9.7, "r²SCAN-D4": 9.3, "ωB97M(2)": 10.0, "CCSD(T)": 9.9}, "spread_across_methods_in_powers_of_ten": 0.8, "in_ωB97M-V": {"set_by": "the products' parting", "ΔH_kJ_per_mol": 66, "log10_of_the_prefactor_of_exp(−ΔH/RT)_per_s": 17.4}}, "300 °C": {"log10_of_the_rate_per_s": {"ωB97M-V": 11.4, "PBE0-D3(BJ)": 11.1, "r²SCAN-D4": 10.7, "ωB97M(2)": 11.3, "CCSD(T)": 11.2}, "spread_across_methods_in_powers_of_ten": 0.7, "in_ωB97M-V": {"set_by": "the products' parting", "ΔH_kJ_per_mol": 64, "log10_of_the_prefactor_of_exp(−ΔH/RT)_per_s": 17.3}}, "400 °C": {"log10_of_the_rate_per_s": {"ωB97M-V": 12.3, "PBE0-D3(BJ)": 12.0, "r²SCAN-D4": 11.7, "ωB97M(2)": 12.2, "CCSD(T)": 12.1}, "spread_across_methods_in_powers_of_ten": 0.6, "in_ωB97M-V": {"set_by": "the products' parting", "ΔH_kJ_per_mol": 63, "log10_of_the_prefactor_of_exp(−ΔH/RT)_per_s": 17.1}}}, "species": [{"species": "AlMe3(NCMe)", "name": "(acetonitrile)trimethylaluminium", "formula": "C5H12AlN", "spin": "singlet", "starts_relaxed": {"by the learned potential": 48, "by DFT, until clearly higher": 1}, "in_PBE0-D3(BJ)": {"bonds_to_the_centre": [{"ligand": "Me", "count": 3, "distances_Å": {"Al–C": 1.977}, "bond_order": 0.78, "relaxed_force_constant_N_per_m": 210, "ligand's_intrinsic_charge_e": -0.43}, {"ligand": "NCMe", "count": 1, "distances_Å": {"Al–N": 2.058}, "bond_order": 0.42, "relaxed_force_constant_N_per_m": 79, "ligand's_intrinsic_charge_e": 0.23}], "angles_degrees": {"C–Al–C": [117], "C–Al–N": [99]}, "centre's_charge_e": {"intrinsic": 1.07, "Bader": 2.36}, "dipole_moment_D": 7.93, "highest_filled_level_eV": -6.52, "orbital_gap_eV": 5.7, "zero_point_energy_kJ_per_mol": 402.4, "entropy_at_298_K_J_per_mol_K": 450, "strongest_harmonic_infrared_bands_[cm⁻¹,km/mol]": [[712, 182], [734, 264], [1206, 95], [3019, 57], [3098, 160]], "atoms_Å": "Al 0.000 0.000 0.000; C -1.863 -0.660 -0.057; H -1.981 -1.539 0.587; H -2.168 -0.967 -1.062; H -2.584 0.084 0.295; C 0.574 0.957 1.632; H -0.166 1.689 1.970; H 1.523 1.486 1.498; H 0.721 0.256 2.460; C 1.367 -1.053 -0.965; H 1.600 -1.975 -0.420; H 1.037 -1.356 -1.964; H 2.311 -0.511 -1.080; C -0.380 3.602 -2.906; C -0.262 2.484 -2.003; N -0.168 1.597 -1.287; H -1.316 3.529 -3.460; H 0.454 3.598 -3.608; H -0.369 4.534 -2.340"}}, {"species": "AlMe3", "name": "trimethylaluminium (TMA)", "formula": "C3H9Al", "spin": "singlet", "starts_relaxed": {"by the learned potential": 16, "by DFT, until clearly higher": 1}, "in_PBE0-D3(BJ)": {"bonds_to_the_centre": [{"ligand": "Me", "count": 3, "distances_Å": {"Al–C": 1.957}, "bond_order": 0.82, "relaxed_force_constant_N_per_m": 226, "ligand's_intrinsic_charge_e": -0.39}], "angles_degrees": {"C–Al–C": [119, 120, 121]}, "centre's_charge_e": {"intrinsic": 1.19, "Bader": 2.3}, "dipole_moment_D": 0.01, "highest_filled_level_eV": -7.54, "orbital_gap_eV": 7.11, "zero_point_energy_kJ_per_mol": 277.2, "entropy_at_298_K_J_per_mol_K": 356, "strongest_harmonic_infrared_bands_[cm⁻¹,km/mol]": [[710, 88], [755, 318], [1215, 91], [3097, 34], [3124, 45]], "atoms_Å": "Al 0.000 0.000 0.000; C -1.890 -0.506 -0.038; H -2.042 -1.444 0.507; H -2.235 -0.693 -1.060; H -2.550 0.240 0.410; C 0.627 1.535 1.042; H -0.177 2.063 1.559; H 1.144 2.259 0.404; H 1.358 1.224 1.796; C 1.309 -1.064 -0.994; H 1.976 -1.596 -0.306; H 0.851 -1.812 -1.645; H 1.955 -0.432 -1.612"}}, {"species": "MeCN", "name": "acetonitrile", "formula": "C2H3N", "smiles": "CC#N", "spin": "singlet"}], "run_times": ["search over shapes, conformers and spins, with the learned potential OrbMol-v2, 3 runs (6 to 19 atoms): 12 to 181 s each on 4 vCPUs (AMD EPYC).", "PBE0-D3(BJ) relaxations and vibrations, in the DFT code (19 atoms): 104 s on 8 vCPUs (AMD EPYC).", "single points in four functionals, with PBE0's charges and bond orders, in the DFT code (19 atoms): 72 s on 8 vCPUs (AMD EPYC).", "PBE0-D3(BJ) relaxations and vibrations, in the DFT code, 2 runs (6 to 13 atoms): 22 to 23 s each on 4 vCPUs (AMD EPYC).", "single points in four functionals, with PBE0's charges and bond orders, in the DFT code, 2 runs (6 to 13 atoms): 14 to 45 s each on 4 vCPUs (AMD EPYC).", "CCSD(T) in a triple-zeta basis, and MP2 in a quadruple-zeta one, in the DFT code, 2 runs (13 to 19 atoms): 12 to 164 s each on 16 vCPUs (AMD EPYC).", "CCSD(T) in a triple-zeta basis, and MP2 in a quadruple-zeta one, in the DFT code (6 atoms): 6 s on 4 vCPUs (AMD EPYC).", "PBE0-D3(BJ) single points of the two unrelaxed fragments, in the DFT code (13 atoms): 6 s on 4 vCPUs (AMD EPYC)."]}